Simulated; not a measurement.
{"material": "amorphous Mg₀.₆Ga₀.₄O₁.₂ on monolayer WSe₂", "family": "amorphous insulators on monolayer channels", "design": {"channel": "WSe2", "host": "Mg", "guest": "Ga", "share": 0.4, "nitrogen": 0}, "what": "band alignment of amorphous Mg₀.₆Ga₀.₄O₁.₂ and monolayer WSe₂, as the mean of 16 stacks", "method": "A stack is periodic, with one perfect trigonal prismatic sheet of 12 formula units between the two faces of a film of the insulator. The film was melted and quenched alone by the learned potential PET-MAD, with every mass set to 25 u, and four hydrogens on each face, which extra anions balance (two H₂O in an oxide). Restraints kept it within 21 Å, the anions apart, and each hydrogen on an anion near its face. That potential, with D3's dispersion, laid the sheet on the film and set the stack's height. Then r²SCAN+rVV10 relaxed its atoms for up to about eight steps at Γ, and r²SCAN at one other k-point lined up the sheet and the film's middle by the potentials at their atoms. The insulator's edges are medians over 6 cells of the glass alone, which PET-MAD quenched and r²SCAN relaxed. They are from PBE0 with 1/ε∞ of exact exchange, in one snapshot of PET-MAD's zero-point and 300 K vibrations. The sheet is cut from the 2H crystal, as r²SCAN+rVV10 relaxes that. Its edges are the free sheet's in HSE06, each moved as spin–orbit coupling moves r²SCAN's. The code is our DFT code, but for the crystal, the spin–orbit shifts and the glass's ε∞, which are VASP's. The optical permittivity is from r²SCAN in VASP.", "check_against_measurements": {"summary": "This method failed its check, against 20 barriers for holes by photoemission on MoS₂ and WS₂ of one or more layers. A change of insulator was 1.31 eV off (root mean square), where 0.5 was allowed and predicting no change gives 1.28. The values were 1.0 eV off, and the worst, one each of TiO₂ and ZnO, 2.5 eV. Three changes of channel on silica were 0.95 eV off, against 0.57. Six conduction edges by internal photoemission were from 0.4 eV too low to 1.4 eV too high. These figures are from before hydrogen was tethered to the anions in the melt. The channel's gap, which the barrier for electrons subtracts, is unchecked, as are the density, the permittivity and the bonds.", "properties": {}}, "caveats": ["The barriers rest on the dipoles of the film's faces, which the potential and the assumed amount of hydrogen set, and the standard errors leave that out. The potential feels no long-range field, and nothing keeps a film unpolarised. So a stack's barriers are for the film's middle, between faces whose own can differ by 2 eV. An insulator that is grown on a sheet may meet it quite differently, and its screening of the sheet's gap isn't included.", "A stack has a gap if r²SCAN gives it over 0.3 eV at its one k-point. The others are averaged in, and the mean is unsound if they are the majority.", "By our own rule, a cell is partly crystallised if its cations' strongest Bragg peak is over half a perfect crystal's. Glassy ones have 0.15 to 0.4 of it, and some lie between.", "The hybrid's gaps of these glasses can miss those of real films by about 2 eV either way. Silica's is 9.9 eV against a measured 8.9 (Afanas'ev and Stesmans, 2000).", "The quick quench leaves defects in some films, such as molecules of water, or silicon with under four anions."], "percent_of_stacks_with_a_gap": 100.0, "channel_gap_ev": 1.763, "values": {"electron_barrier_ev": 1.12, "hole_barrier_ev": 2.432, "insulator_gap_ev": 5.315, "density_g_cm3": 3.887, "optical_permittivity": 3.088}, "standard_errors_of_sampling": {"electron_barrier_ev": 0.093, "hole_barrier_ev": 0.101, "insulator_gap_ev": 0.079, "density_g_cm3": 0.028, "optical_permittivity": 0.015}, "standard_deviation_between_stacks_ev": 0.33, "with_the_glass_edges_from": {"r2scan": {"electron_barrier_ev": 0.403, "hole_barrier_ev": 0.886}, "hse06": {"electron_barrier_ev": 0.668, "hole_barrier_ev": 1.685}, "dielectric_dependent_pbe0_at_rest": {"electron_barrier_ev": 1.223, "hole_barrier_ev": 2.584}}, "partly_crystallised_but_counted_with_the_rest": {"stacks": "0 of 16", "cells_of_the_glass": "0 of 6"}, "estimate_for_four_sheets": {"how": "No such stack was calculated. Four free sheets' edges are placed by the potentials at their outermost sheet's atoms, in the monolayer's line-up. They are from a 6×6 k-mesh, which can widen the gap by about 0.1 eV.", "electron_barrier_ev": 1.236, "hole_barrier_ev": 2.489, "channel_gap_ev": 1.59}, "definitions": "The barrier for holes is the channel's valence edge less the insulator's, and that for electrons is the insulator's conduction edge less the channel's. By our own rule, the glass's valence edge passes over one filled level for every 20 anions, which in oxides usually puts it 0.2 to 0.7 eV under the highest, and with nitrogen can put it further. Its conduction edge passes over up to as many empty levels that are spread over fewer than ten atoms.", "run_times": ["r²SCAN and HSE06 on the channel in our DFT code, 2 runs (3 to 12 atoms): 24 to 45 s each on 16 vCPUs (AMD EPYC, Intel Xeon).", "melt, quench and vibrations of the glass with PET-MAD, 6 runs (132 atoms): 2,598 to 3,046 s each on 4 vCPUs (AMD EPYC).", "r²SCAN relaxation of the glass in our DFT code, 6 runs (132 atoms): 172 to 951 s each on 16 vCPUs (AMD EPYC, Intel Xeon).", "levels of the glass in our DFT code, once with HSE06 and twice with dielectric-dependent PBE0, 6 runs (132 atoms): 370 to 1,791 s each on 16 vCPUs (AMD EPYC, Intel Xeon).", "melt and quench of the film with PET-MAD, 16 runs (166 atoms): 1,949 to 3,165 s each on 4 vCPUs (AMD EPYC).", "relaxation of the sheet on the film with PET-MAD and D3, 16 runs (202 atoms): 520 to 749 s each on 4 vCPUs (AMD EPYC).", "r²SCAN+rVV10 relaxation of the stack in our DFT code, 16 runs (202 atoms): 81 to 193 s each on 16 vCPUs (AMD EPYC, Intel Xeon)."]}